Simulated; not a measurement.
{"fragment": "HCOO", "formula": "CHO2", "covered_by": "O*, 10 in the cell, or 9.8 a nm²", "face": "Ru(0001)", "about": "Part of a network of reactions for the thermal atomic layer deposition of Ru on itself. The slab was cut from the crystal at rev-vdW-DF2's lattice (a = 2.711, c = 4.276 Å), and is 6.4 Å thick, with its lowest 50% of atoms held. In rev-vdW-DF2's tests of this slab with Cl, CO and an adatom, a finer k-mesh than the energies' moved an energy of adsorption by up to 0.01 eV (0.5%), a wider cell (where the site was the same) by 0.01 eV (0.6%), and more held layers by 0.07 eV (3.3%), where the percentages are of those energies' mean size.", "method": "Plane-wave PAW DFT in our DFT code. rev-vdW-DF2 made the structures and vibrations, from starts that learned potentials proposed, and r²SCAN+rVV10, optB88-vdW and RPBE are single points on those structures. optB88-vdW is close kin to rev-vdW-DF2, so their agreement shows little. RPBE has no dispersion, so it binds large fragments too weakly, to the slab and to each other. A star marks what is adsorbed. Energies are electronic, with no zero-point energy unless they say so. PET-MAD ran with D3 dispersion. The slab is Ru64, with its lowest 32 atoms held, in a cell of 1.02 nm² by 22.5 Å, with a dipole correction. Its k-mesh is 2×2 shifted for structures and 3×3 shifted for energies, which are extrapolated from a Gaussian smearing of 0.2 eV. Each energy had a search for lower electronic states. rev-vdW-DF2's also tested for a magnet, and the other methods have spin only where it found one. In a bond or a structure the slab's atoms are marked (s) and the layer's (l), and z is from the slab's highest atom under the layer alone. Atoms count as bonded within 1.22 times the sum of their covalent radii plus 0.1 Å, and hollows of different stacking aren't told apart. Wavenumbers are with the slab held still, so by the reduced mass the stretch of a bond to one of its atoms is too low, by up to about half where that atom is much the lighter. The layer is held still too, so the stretch of a heavy atom's bond to one of its light atoms can be several times too low. The layer's copies are spectators, and whatever the equation names is added to them. Every structure has that same count, which stay whole on the slab but are arranged anew, and its energy is taken against the layer alone, as its own search arranged it, which needn't be the lowest way. What is added can squeeze the spectators into the rest of a small cell, which can cost more than on a wide face at this coverage. Only a metal atom that is added, bare or in a complex, may bond to spectators, and not if one of its ligands is their like. Any other bond to one counts as another species, and so as another step. Whether such a layer would form, or last at a process's temperature, isn't tested here.", "the_layer_alone_in_rev-vdW-DF2": {"copies_by_their_bonds": {"O to 3 Ru": 10}}, "known_errors": ["Against 9 binding energies of H, O and small molecules on Ru, Rh and Ir, derived from measurements, the mean absolute error was 0.33 eV (29% of the mean size) in rev-vdW-DF2, 0.49 (43%) in r²SCAN+rVV10, 0.33 (29%) in optB88-vdW and 0.29 (25%) in RPBE. In rev-vdW-DF2, all of them were too strong. RPBE's error is mostly that of NH₃ and two alkanes, which it binds too weakly or not at all. In rev-vdW-DF2, 7 differences between them of over 0.2 eV (0.61 on average) were 25% off, and 100% had the right sign. So rev-vdW-DF2 missed our pass mark (0.2 eV and 25%, with differences under 50% off and 85% right in sign). Trends between faces are barely tested. No measured case had a halogen, a precursor or a large ligand, or was on Mo or a compound.", "That check is of clean faces. Among spectators only two values were checked, water's binding among O on Ru and CO's barrier to burning among O on Rh (with 0.44 of a layer, against the measured 0.5), and the mean absolute error was 0.18 eV (20% of the mean size) in rev-vdW-DF2, 0.33 (37%) in r²SCAN+rVV10, 0.18 (21%) in optB88-vdW and 0.27 (30%) in RPBE. These are too few for a pass.", "A lower arrangement may exist. A fragment that is no step's reactant has seldom had such a start.", "Of 161 random states and tops on covered faces, a search twice as long from another seed found one lower by over 0.1 eV for 29 (18%), by 1.12 eV at most, and only a higher one for 25. It found one for 1 of the 2 that had none.", "In 14 random cases with no spin in the narrower cells, VASP's r²SCAN+rVV10 gave the saddles' heights over their two ends within 0.008 eV of this program's on average (1.0% of their mean size), and 0.04 eV at worst."], "search": "The learned potential PET-MAD relaxed 72 starts, and then 32 changes to the lowest. Another learned potential relaxed the lowest again. DFT relaxed 5 of the proposed structures.", "reaction": "2 H2O(g) + CH4(g) → HCOO* + 3.5 H2(g)", "its_energy_eV": {"covered": {"rev-vdW-DF2": 0.9, "r²SCAN+rVV10": 0.97, "optB88-vdW": 0.76, "RPBE": 1.93, "range": "1.17 eV, 103% of their mean size (0.21 eV without RPBE)", "signs": "agree"}, "clean": {"rev-vdW-DF2": 0.67, "r²SCAN+rVV10": 0.73, "optB88-vdW": 0.54, "RPBE": 1.57}}, "rise_from_the_clean_face_eV": {"rev-vdW-DF2": 0.23, "r²SCAN+rVV10": 0.24, "optB88-vdW": 0.22, "RPBE": 0.37, "range": "0.15 eV, 57% of their mean size (0.02 eV without RPBE)", "signs": "agree"}, "in_rev-vdW-DF2": {"bonded": "O to 1 Ru (×2)", "bonded_on_the_clean_face": "O to 1 Ru (×2)", "bonds_to_the_slab_Å": {"O1–Ru(s)": [2.09], "O4–Ru(s)": [2.09]}, "own_bonds_Å": {"O1–C2": 1.27, "C2–H3": 1.1, "C2–O4": 1.27}, "bader_charge_e": -0.49, "bader_charges_e": {"O1": -1.09, "C2": 1.57, "H3": 0.11, "O4": -1.09}, "work_function_eV": {"the_layer_alone": 6.38, "with_it": 6.02}, "wavenumbers_cm-1": "114 143 167 326 342 369 740 966 1303 1315 1476 2985", "to_the_nearest_spectators_Å": ["O4–O(l) 3.17", "O1–O(l) 3.17", "O1–O(l) 3.18"], "structure_Å": "O1 0.00 0.00 1.95; C2 -1.13 0.00 2.52; H3 -1.13 -0.01 3.62; O4 -2.27 0.01 1.95; Ru(s) 0.20 0.03 -0.13; Ru(s) -2.46 0.03 -0.13; O(l) -2.48 3.07 1.16; O(l) 0.25 -3.10 1.33; O(l) 0.23 3.07 1.16"}, "run_times": ["a search for a fragment's layers with the learned potential PET-MAD (82 atoms): 707 s on 16 vCPUs (AMD EPYC).", "anneals by molecular dynamics, and relaxations with a learned potential, and not DFT (74 atoms): 107 s on one shared H100.", "relaxations with a learned potential, and not DFT, 2 runs (74 to 78 atoms): 1 s each on one shared H100.", "rev-vdW-DF2 relaxation of a slab in our DFT code, 9 runs (74 to 78 atoms): 36 to 272 s each on 16 vCPUs (AMD EPYC, Intel Xeon).", "rev-vdW-DF2 single point on a slab in our DFT code, with a search for lower electronic states, 3 runs (74 to 78 atoms): 18 to 331 s each on 16 vCPUs (AMD EPYC, Intel Xeon).", "a search for a fragment's poses with the learned potential PET-MAD (68 atoms): 210 s on 16 vCPUs (AMD EPYC).", "a search for a fragment's poses among spectators with the learned potential PET-MAD (78 atoms): 194 s on 16 vCPUs (AMD EPYC).", "r²SCAN+rVV10 single point on a slab in our DFT code, with a search for lower electronic states, 2 runs (74 to 78 atoms): 125 to 290 s each on 16 vCPUs (AMD EPYC, Intel Xeon).", "optB88-vdW single point on a slab in our DFT code, with a search for lower electronic states, 2 runs (74 to 78 atoms): 40 to 59 s each on 16 vCPUs (AMD EPYC).", "RPBE single point on a slab in our DFT code, with a search for lower electronic states, 2 runs (74 to 78 atoms): 32 to 33 s each on 16 vCPUs (AMD EPYC).", "rev-vdW-DF2 force constants of an adsorbate by finite differences in our DFT code (78 atoms): 1,039 s on 16 vCPUs (Intel Xeon)."]}